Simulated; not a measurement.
{"formula": "CsInNpCl6", "space_group": "P312", "property": "band gap", "method": {"name": "HSE06, without phonons or spin–orbit coupling", "program": "dft", "known_error": "We have no test on such magnets, and in our tests on four magnetic dioxides of actinides HSE06 missed the measured gap by 0.3 eV on average."}, "notes": ["The least direct gap is taken within one spin.", "HSE06's band edges were sought on its k-mesh, at points where the ground state's bands lie at or near their edges, and where its own levels pointed to a narrower gap. So a place that symmetry doesn't fix is usually taken from those bands, and is only rough.", "Spin–orbit coupling, which is left out, splits a partly filled f shell, and may change this gap markedly.", "Coordinates of k are in the reciprocal axes of the conventional cell.", "The remaining notes are on the crystal's structure and ground state.", "A partly filled 5f shell has several states in r²SCAN, and a calculation can end in one that is up to 0.1 eV per atom above the lowest, with another gap and another ranking of the magnetic orders.", "The ground state's moments on neptunium are the spins alone, without the orbital moments that spin–orbit coupling brings. The real moments on neptunium, and their order, may be quite different, or they may vanish.", "r²SCAN puts the filled 5f levels of neptunium too high and the empty ones too low, so the real gap may be much wider than r²SCAN's, as it was by 1.5 to 2 eV in our tests of three dioxides.", "r²SCAN+rVV10 can choose the wrong magnetic order, or give one to a crystal that really has none."], "caution": "The crystal's structure or ground state is in some doubt; see the notes after the results.", "values": {"band_gap_eV": 2.36, "gap_type": "indirect, but nearly direct", "valence_top_at": "A", "conduction_bottom_at": "near k = (0.33, 0.33, 0.06)", "least_direct_gap_eV": 2.38, "least_direct_gap_at": "A", "band_gap_with_spin_orbit_eV": null}, "structure": {"cell": {"a": 7.78, "c": 6.444}, "sites": [["Cs", "1a", 0, 0, 0], ["In", "1d", "1/3", "2/3", 0.5], ["Np", "1f", "2/3", "1/3", 0.5], ["Cl", "6l", 0.4005, 0.0468, 0.7299]], "relaxed_in": "r²SCAN+rVV10", "starting_structure": "a calculated one from the Alexandria database"}, "ground_state": {"method": "r²SCAN+rVV10", "program": "dft", "energy_above_hull_meV_per_atom": 151, "band_gap_eV": 1.32, "band_gap_with_spin_orbit_eV": 1.23, "magnetic_order": "ferromagnetic", "kind_of_order_is_decided_in_this_method": false}, "notes_on_the_results": {"notes": ["Both edges belong to the majority spin.", "HSE06 with spin–orbit coupling isn't set up here for magnets. The change that the coupling makes in r²SCAN+rVV10 would leave a gap of 2.26 eV, but what it does to this partly filled shell there needn't hold in HSE06.", "The remaining notes are on the crystal's structure and ground state.", "The magnetic order is undecided, since the lowest states are too close to rank with confidence.", "The gap depends on the order: in r²SCAN+rVV10 and on the same k-points, another state, with opposed spins and no net moment, has a gap that is 0.07 eV wider."]}, "run_times": {"this_property": ["HSE06 single point with band energies, 2 runs (9 atoms, 24 k-points, bands at 1 k-point, spin-polarised): 65 s to 1.7 min each on 16 vCPUs (AMD EPYC).", "PBEsol+U single point, 6 runs (9 atoms, 12 k-points, spin-polarised): 11 to 70 s each on 4 vCPUs (AMD EPYC), summing to 4.1 min.", "PBEsol+U search for the lowest filling of the orbitals (9 atoms, 12 k-points, spin-polarised, light settings): 2.3 min on 4 vCPUs (AMD EPYC).", "Together these used 70 vCPU-minutes."]}}